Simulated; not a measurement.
{"material": "amorphous SiO₂/largely crystalline HfO₂ with an oxide layer of Sr", "family": "dipole layers between amorphous silica and largely crystalline hafnia", "design": {"dopant": "Sr", "codopant": null, "share": 50}, "added_cations_1e14_per_cm2": {"Sr": 7.26}, "method": "Learned potentials made this structure. NEP89 quenched the two films, and PET-MAD relaxed them, and then, with every mass set to 25 u, melted the middle of the stack at 5000 K, held it at 3200 K for 4.5 ps, cooled it to 1400 K in 9 ps and then to 100 K, and relaxed it. r²SCAN at 500 eV (PAW, Γ point, dipole correction) then relaxed it for up to 12 steps, towards 0.12 eV/Å. Atoms tagged 0 stayed where the potentials put them, and those tagged 2 moved as one body. The undoped stacks' and crystalline oxides' values were calculated beforehand in the DFT code, with the same PAW files. A threshold shift is the vacuum step of a blank, which is the same stack with a layer of HfO₂, less this stack's.", "check_against_measurements": "This method missed its check: for six elements, differences between mean shifts were 0.32 V off, where 0.25 was allowed and predicting no change gives 0.44. That supports a large change's direction, and not its size. The other quantities are unchecked. Measured with Sr alone, in other stacks: the most negative of five caps of unknown dose (Kirsch et al., Applied Physics Letters, 2008), whose shifts were 0.25 to 0.6 V in size (Sivasubramani et al., VLSI Symposium 2007).", "limits": "There is no silicon channel, gate metal or fixed charge, and the layer was put at the interface by hand. The potentials have no explicit long-range electrostatics. PET-MAD's energies favour large dipoles more than r²SCAN's do, so it probably exaggerates differences between layers. The slab's free faces can set its gap. The melt's height is fixed by an assumed volume for each oxide, which the added thickness mostly repeats.", "note": "This is one small glass. Its step scatters from glass to glass by 0.6 to 1.2 V, depending on the layer, so only the mean of many is a prediction. A state's shares are as the DFT code divides it among the atoms, and another division would give other shares.", "zero_of_the_shifts": "The blank only adds HfO₂ to HfO₂, which should shift nothing, yet its vacuum step lies 0.26 ± 0.05 V from that of the stack with no layer, for an unknown cause. So the zero of these shifts is unsure by about that much, and those from the blank were mostly more negative than the measured ones.", "threshold_shift_of_all_cells_V": {"mean": -1.185, "standard_error": 0.085, "cells": 127, "mean_from_the_stack_with_no_layer": -0.909}, "r2SCAN": {"vacuum_step_hafnia_less_silica_eV": 0.263, "slab_gap_eV": 3.834, "highest_filled_state_shares": {"Si": 0.0, "O": 0.95, "Hf": 0.04, "Sr": 0.0}, "lowest_empty_state_shares": {"Si": 0.17, "O": 0.68, "Hf": 0.01, "Sr": 0.14}, "threshold_shift_V": -1.956, "largest_force_left_eV_per_angstrom": 0.209, "dopants": {"Sr": {"effective_coordination_number": 5.35, "oxygen_bond_angstrom": 2.523, "share_of_its_oxygens_on_Si": 0.61, "share_of_its_oxygens_on_Hf": 0.52}}, "Si_O_Si_bridges": 40, "oxygens_on_one_Si": 16, "O_O_bonds": 0}, "structure_from_the_learned_potentials": {"cell_angstrom": [10.5, 10.5, 29.0], "elements": "Si O O O O O Si O O O O O Si Si O Si O O O Si O O O Si O Si Si Si O O Si Si O Si Si Si O O O Si Si O Si O O Si O O O O O Si O Si O O O O Si O Si O Si O O O O O O O O O O O O O O O Hf Hf O O O O O Hf Hf Hf Hf O O O O O O O Hf O Hf Hf O Hf O Hf Hf O O O O O Hf O O O O O O Hf O O O Hf O O Hf Hf O Hf O O Hf O Hf Hf O Hf O O O O O O Hf Hf O Sr Sr Sr O O O O O Sr O Sr Sr Sr Sr O", "tags": "1101111100111111100001001000011101100010000010000010101010100010111001111112221212212121112122112122222122211121121221121211111222122122111222111111111111111111", "positions_angstrom": [[9.493, 2.424, 11.338], [0.139, 6.037, 12.059], [5.498, 1.942, 7.725], [5.965, 6.273, 10.814], [9.127, 1.322, 12.538], [4.28, 4.29, 10.797], [2.251, 6.296, 9.398], [2.245, 4.61, 12.742], [8.62, 5.064, 6.626], [3.021, 6.167, 7.932], [2.184, 6.722, 14.304], [7.75, 8.07, 10.968], [6.55, 9.195, 10.807], [4.478, 5.763, 11.238], [3.561, 4.603, 15.098], [6.324, 7.458, 16.376], [7.154, 0.163, 11.175], [2.45, 4.68, 5.723], [6.457, 4.384, 7.954], [3.416, 8.642, 6.187], [3.221, 0.674, 7.365], [8.11, 5.943, 9.277], [1.993, 8.897, 6.982], [6.089, 3.212, 6.903], [6.269, 7.026, 17.985], [8.752, 9.887, 7.248], [2.376, 6.126, 6.417], [6.188, 8.374, 7.738], [5.011, 3.895, 5.9], [3.972, 1.291, 9.754], [1.033, 4.74, 11.674], [3.095, 5.497, 13.814], [9.232, 0.253, 5.948], [7.563, 6.442, 10.734], [7.563, 0.763, 12.732], [0.744, 7.982, 7.509], [3.233, 3.182, 7.718], [9.786, 8.64, 7.42], [1.213, 7.57, 9.057], [7.53, 5.58, 7.742], [8.826, 3.444, 6.527], [0.48, 1.343, 7.566], [0.002, 1.269, 6.006], [3.533, 9.895, 5.156], [1.497, 5.056, 10.108], [3.462, 3.5, 6.119], [7.404, 2.807, 6.055], [4.726, 8.61, 7.12], [8.807, 0.345, 8.567], [3.287, 2.171, 5.212], [3.87, 0.413, 18.016], [3.953, 1.818, 8.267], [0.166, 3.416, 11.901], [2.821, 0.724, 5.759], [9.687, 4.986, 14.368], [9.991, 2.781, 5.599], [4.372, 6.048, 12.89], [9.069, 2.975, 8.069], [3.757, 3.321, 16.148], [6.768, 6.92, 7.319], [9.789, 1.638, 8.626], [0.836, 6.633, 6.579], [9.418, 6.039, 13.149], [7.237, 9.408, 7.074], [6.569, 1.968, 13.099], [10.353, 1.684, 10.118], [8.198, 3.116, 10.793], [3.229, 7.18, 5.506], [1.272, 0.677, 5.245], [8.08, 5.836, 12.182], [3.394, 6.832, 10.449], [5.992, 8.912, 9.259], [6.575, 3.712, 18.102], [3.674, 2.006, 20.086], [8.953, 1.94, 20.033], [10.041, 5.383, 23.795], [1.984, 5.389, 23.834], [7.552, 3.641, 22.026], [2.378, 1.824, 18.41], [0.836, 0.133, 23.414], [0.618, 8.682, 15.958], [10.079, 3.632, 21.837], [1.985, 8.882, 23.834], [6.172, 8.85, 19.8], [4.786, 5.395, 23.776], [10.43, 0.092, 19.616], [3.417, 8.887, 22.299], [10.35, 3.588, 19.76], [2.364, 5.357, 18.384], [3.73, 8.914, 20.166], [4.787, 1.894, 23.777], [0.88, 8.754, 19.424], [10.078, 7.135, 21.838], [4.827, 7.139, 21.817], [1.272, 3.561, 18.294], [8.205, 1.926, 16.301], [8.669, 5.39, 22.322], [3.519, 6.967, 18.175], [8.669, 1.89, 22.321], [0.837, 7.135, 23.416], [7.554, 7.142, 22.026], [6.077, 0.143, 23.409], [4.786, 8.892, 23.773], [0.491, 6.937, 15.291], [0.838, 3.634, 23.416], [2.298, 0.135, 22.016], [4.826, 3.638, 21.821], [9.416, 7.447, 13.944], [6.17, 5.438, 19.964], [3.635, 5.274, 20.132], [6.079, 3.642, 23.409], [9.094, 3.829, 18.155], [8.927, 8.905, 20.226], [7.226, 5.392, 23.839], [6.523, 0.19, 18.09], [2.301, 3.638, 22.019], [10.042, 8.891, 23.793], [7.703, 8.948, 18.512], [5.233, 8.968, 11.68], [1.988, 1.884, 23.834], [8.898, 5.324, 20.244], [6.079, 7.142, 23.406], [6.19, 1.926, 19.844], [0.914, 5.572, 19.767], [4.844, 7.201, 19.683], [7.673, 5.378, 18.633], [1.055, 0.475, 17.908], [3.418, 1.887, 22.302], [7.229, 1.894, 23.844], [7.55, 0.144, 22.027], [5.112, 3.648, 19.65], [7.226, 8.894, 23.84], [3.417, 5.39, 22.301], [5.047, 0.168, 19.633], [2.298, 7.138, 22.014], [8.668, 8.893, 22.32], [0.989, 1.818, 20.036], [8.998, 0.011, 18.184], [3.833, 3.86, 17.795], [4.825, 0.14, 21.82], [10.046, 1.884, 23.79], [10.077, 0.131, 21.835], [10.23, 7.213, 19.791], [7.74, 1.927, 18.292], [7.479, 10.081, 13.827], [2.465, 8.996, 17.484], [5.742, 0.241, 15.752], [7.014, 3.688, 14.945], [5.113, 8.288, 15.71], [6.768, 6.163, 15.529], [2.419, 2.419, 16.254], [8.869, 7.1, 18.306], [5.09, 2.562, 15.778], [3.485, 9.451, 10.002], [7.521, 8.641, 16.457], [9.29, 10.169, 15.593], [5.916, 2.604, 10.785], [6.445, 7.762, 13.54], [0.074, 3.462, 16.151], [1.058, 5.829, 16.852]]}, "structure_after_r2SCAN": {"cell_angstrom": [10.5, 10.5, 29.0], "elements": "Si O O O O O Si O O O O O Si Si O Si O O O Si O O O Si O Si Si Si O O Si Si O Si Si Si O O O Si Si O Si O O Si O O O O O Si O Si O O O O Si O Si O Si O O O O O O O O O O O O O O O Hf Hf O O O O O Hf Hf Hf Hf O O O O O O O Hf O Hf Hf O Hf O Hf Hf O O O O O Hf O O O O O O Hf O O O Hf O O Hf Hf O Hf O O Hf O Hf Hf O Hf O O O O O O Hf Hf O Sr Sr Sr O O O O O Sr O Sr Sr Sr Sr O", "tags": "1101111100111111100001001000011101100010000010000010101010100010111001111112221212212121112122112122222122211121121221121211111222122122111222111111111111111111", "positions_angstrom": [[9.651, 2.512, 11.353], [0.049, 5.878, 12.006], [5.498, 1.942, 7.725], [5.974, 6.514, 10.448], [9.219, 1.433, 12.521], [4.456, 4.414, 10.623], [2.261, 6.353, 9.376], [2.386, 4.847, 12.614], [8.62, 5.064, 6.626], [3.021, 6.167, 7.932], [2.331, 7.195, 13.761], [7.884, 8.209, 10.755], [6.689, 9.349, 10.693], [4.598, 5.896, 11.054], [3.56, 5.11, 14.957], [6.158, 7.938, 16.186], [7.313, 0.318, 11.015], [2.45, 4.68, 5.723], [6.457, 4.384, 7.954], [3.416, 8.642, 6.187], [3.221, 0.674, 7.365], [8.208, 5.976, 9.192], [1.993, 8.897, 6.982], [6.089, 3.212, 6.903], [5.859, 7.812, 17.79], [8.752, 9.887, 7.248], [2.376, 6.126, 6.417], [6.188, 8.374, 7.738], [5.011, 3.895, 5.9], [4.008, 1.344, 9.769], [1.132, 4.74, 11.615], [3.215, 5.87, 13.575], [9.232, 0.253, 5.948], [7.575, 6.602, 10.55], [7.652, 0.898, 12.603], [0.744, 7.982, 7.509], [3.233, 3.182, 7.718], [9.786, 8.64, 7.42], [1.18, 7.572, 9.054], [7.53, 5.58, 7.742], [8.826, 3.444, 6.527], [0.48, 1.343, 7.566], [0.002, 1.269, 6.006], [3.533, 9.895, 5.156], [1.542, 5.085, 10.054], [3.462, 3.5, 6.119], [7.404, 2.807, 6.055], [4.726, 8.61, 7.12], [8.807, 0.345, 8.567], [3.287, 2.171, 5.212], [3.409, 0.97, 17.757], [3.953, 1.818, 8.267], [0.479, 3.31, 11.873], [2.821, 0.724, 5.759], [9.068, 4.568, 13.937], [9.991, 2.781, 5.599], [4.594, 6.189, 12.696], [9.069, 2.975, 8.069], [3.504, 3.728, 15.903], [6.768, 6.92, 7.319], [9.789, 1.638, 8.626], [0.836, 6.633, 6.579], [9.243, 5.816, 12.988], [7.237, 9.408, 7.074], [6.565, 2.034, 12.931], [10.367, 1.689, 10.101], [8.405, 3.311, 10.834], [3.229, 7.18, 5.506], [1.272, 0.677, 5.245], [7.926, 5.966, 11.992], [3.404, 6.926, 10.404], [5.99, 9.027, 9.219], [6.193, 4.2, 17.764], [3.276, 2.588, 19.789], [8.559, 2.544, 19.722], [9.624, 5.97, 23.473], [1.567, 5.976, 23.512], [7.135, 4.228, 21.704], [1.976, 2.397, 18.13], [0.419, 0.72, 23.093], [0.623, 9.253, 15.388], [9.661, 4.22, 21.516], [1.568, 9.469, 23.512], [5.758, 9.463, 19.649], [4.369, 5.982, 23.454], [10.004, 0.706, 19.352], [2.999, 9.475, 21.978], [9.934, 4.21, 19.427], [2.057, 5.892, 18.04], [3.284, 9.483, 19.815], [4.37, 2.481, 23.456], [0.427, 9.378, 19.114], [9.661, 7.722, 21.516], [4.41, 7.727, 21.496], [0.902, 4.152, 17.993], [7.82, 2.315, 16.035], [8.252, 5.978, 22.0], [3.169, 7.528, 17.816], [8.252, 2.478, 22.0], [0.419, 7.722, 23.095], [7.137, 7.73, 21.705], [5.66, 0.73, 23.088], [4.369, 9.479, 23.452], [0.646, 7.488, 14.785], [0.421, 4.221, 23.095], [1.881, 0.722, 21.694], [4.409, 4.225, 21.5], [9.344, 7.204, 13.844], [5.79, 6.007, 19.524], [3.247, 5.85, 19.793], [5.662, 4.229, 23.087], [8.72, 4.378, 17.787], [8.514, 9.488, 19.94], [6.809, 5.98, 23.517], [6.07, 0.702, 17.784], [1.884, 4.225, 21.698], [9.624, 9.478, 23.472], [7.251, 9.517, 18.319], [5.465, 9.123, 11.692], [1.571, 2.471, 23.512], [8.511, 5.888, 19.872], [5.662, 7.729, 23.085], [5.804, 2.465, 19.559], [0.541, 6.22, 19.31], [4.443, 7.785, 19.386], [7.289, 5.931, 18.148], [0.558, 1.118, 17.531], [3.0, 2.474, 21.98], [6.812, 2.481, 23.522], [7.133, 0.731, 21.706], [4.761, 4.203, 19.351], [6.809, 9.481, 23.518], [3.0, 5.977, 21.98], [4.62, 0.736, 19.348], [1.881, 7.725, 21.693], [8.251, 9.48, 21.999], [0.596, 2.403, 19.728], [8.552, 0.585, 17.966], [3.508, 4.296, 17.526], [4.408, 0.728, 21.499], [9.629, 2.472, 23.469], [9.66, 0.718, 21.513], [9.804, 7.792, 19.486], [7.313, 2.433, 18.024], [7.606, 10.213, 13.669], [2.051, 9.585, 17.35], [5.65, 0.613, 15.308], [6.72, 4.029, 14.759], [5.067, 8.484, 15.16], [6.827, 6.469, 15.876], [2.083, 2.975, 15.937], [8.472, 7.704, 18.012], [4.753, 2.859, 15.48], [3.561, 9.555, 10.348], [7.264, 9.189, 16.214], [9.206, 10.708, 15.613], [6.087, 2.728, 10.611], [6.777, 7.951, 13.46], [-0.268, 3.807, 15.891], [0.934, 6.338, 16.306]]}, "run_times": ["melt and quench of 2 cells with the learned potential PET-MAD, 64 runs (160 atoms): 2,060 to 5,392 s each on 4 vCPUs (AMD EPYC, Intel Xeon).", "r²SCAN relaxation, 127 runs (160 atoms): 83 to 706 s each on 16 vCPUs (AMD EPYC, Intel Xeon).", "HSE06 single point, 4 runs (160 atoms): 406 to 810 s each on 16 vCPUs (AMD EPYC, Intel Xeon)."]}